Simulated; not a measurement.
{"formula": "KNaIn2Cl8", "space_group": "I-4", "property": "band gap", "method": {"name": "HSE06, without phonons or spin–orbit coupling, but for the values that name the coupling", "program": "dft"}, "values": {"band_gap_eV": 4.8, "gap_type": "direct", "valence_top_at": "Γ", "conduction_bottom_at": "Γ", "least_direct_gap_eV": 4.8, "band_gap_with_spin_orbit_eV": 4.78}, "structure": {"cell": {"a": 6.656, "c": 14.691}, "sites": [["K", "2a", 0, 0, 0], ["Na", "2c", 0, 0.5, 0.25], ["In", "2b", 0, 0, 0.5], ["In", "2d", 0, 0.5, 0.75], ["Cl", "8g", 0.1653, 0.2498, 0.4106], ["Cl", "8g", 0.177, 0.7538, 0.8327]], "relaxed_in": "r²SCAN+rVV10", "starting_structure": "a calculated one from the Alexandria database"}, "ground_state": {"method": "r²SCAN+rVV10", "program": "dft", "energy_above_hull_meV_per_atom": 38, "band_gap_eV": 3.94, "magnetic_order": "none"}, "notes_on_the_results": {"notes": ["The gap with spin–orbit coupling is HSE06's, less the 0.02 eV that the coupling takes from the gap in r²SCAN on this structure."], "on_the_method": {"known_error": "In our tests on ten ionic halides to which it gave 4 to 6 eV, HSE06 was 1.1 to 2.6 eV narrower than the measured band gap."}}, "run_times": {"this_property": ["HSE06 single point with band energies (12 atoms, 16 k-points, bands at 3 k-points): 9 s on 16 vCPUs (AMD EPYC).", "r²SCAN single point, 2 runs (12 atoms): 9 s (32 k-points) and 18 s (128 k-points) on 4 vCPUs (Intel Xeon).", "r²SCAN single point with band energies, 2 runs (12 atoms, 32 k-points): 14 s (bands at 6 k-points) and 25 s (bands at 49 k-points) on 4 vCPUs (Intel Xeon).", "r²SCAN+SOC single point with band energies (12 atoms, 32 k-points, with a search for the band edges over many further k-points): 17 s on 16 vCPUs (AMD EPYC).", "Together these used 11 vCPU-minutes.", "Of these, the runs added for a study of the band edges with spin–orbit coupling (methods run: r²SCAN, r²SCAN+SOC) used 8.9 vCPU-minutes.", "A calculation may also rest on runs that weren't added for it."]}}